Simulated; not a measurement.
{"formula": "GdPdBi", "space_group": "F-43m", "property": "refractive index and optical absorption", "method": {"name": "r²SCAN+rVV10 by independent particles, moved to HSE06's gap, without excitons, local fields, phonons or spin–orbit coupling", "program": "dft", "known_error": "In our test on PbTe, whose gap spin–orbit coupling nearly closes, this method falsely made it a solar cell of 28% efficiency."}, "notes": ["Spin–orbit coupling, which is left out, may change the gap and this spectrum.", "The onsets share the error of HSE06's gap. In our tests on nine compounds of Pd, Pt or Ir without moments, none an oxide, fluoride or chloride, HSE06 missed the measured gap by 0.3 eV on average, either way.", "The remaining notes are on the crystal's structure and ground state.", "The ground state's two gaps alone don't show whether spin–orbit coupling has inverted the bands.", "Without spin–orbit coupling, the gap in r²SCAN+rVV10 of a compound of Pb, Bi or Po can be far wider than the real one, as it is in PbTe and Bi₂Te₃.", "With spin–orbit coupling a gap in r²SCAN+rVV10 is usually too narrow, unless the bands are inverted, so it needn't be nearer the real one than the gap without.", "r²SCAN+rVV10 can choose the wrong magnetic order, or give one to a crystal that really has none."], "caution": "Some of these results are doubtful; see the notes after them.", "values": {"refractive_index_at_long_wavelengths": 4.43, "electronic_permittivity": 19.6, "refractive_index_at_589_nm": 4.53, "abbe_number": null, "onset_of_direct_absorption_at_1_per_μm_eV": 0.57, "onset_above_band_gap_eV": 0.23, "onset_of_direct_absorption_at_10_per_μm_eV": 1.17, "direct_absorption_at_589_nm_per_μm": 48, "efficiency_of_an_ideal_solar_cell_0.5_μm_thick_by_direct_absorption_percent": 6.6}, "structure": {"cell": {"a": 6.694}, "sites": [["Gd", "4a", 0, 0, 0], ["Pd", "4c", 0.25, 0.25, 0.25], ["Bi", "4b", 0.5, 0.5, 0.5]], "relaxed_in": "r²SCAN+rVV10", "starting_structure": "a calculated one from the Materials Project"}, "ground_state": {"method": "r²SCAN+rVV10", "program": "dft", "energy_above_hull_meV_per_atom": 0, "magnetic_order": "antiferromagnetic"}, "notes_on_the_results": {"notes": ["Spin–orbit coupling takes much of r²SCAN+rVV10's gap, so this spectrum, which lacks it, may be far from the real one.", "Every transition is moved up by 0.18 eV, which makes the least direct gap 0.50 eV, as in HSE06. The band gap in HSE06 is 0.34 eV, and without phonons nothing is absorbed between the two.", "The transition across r²SCAN+rVV10's least direct gap is allowed: its Kane energy 2|p|²/m is 6.69 eV, as a mean over polarisations. That is summed over the 3 transitions within about 0.03 eV of the lowest.", "The polarisations' onsets lie close together: their spread, from where one reaches 1 per μm to where all do, is 0.02 eV.", "Up to 8 eV, the mean ε₂, smoothed, has peaks of 20 at 2.2 eV and 15 at 4.2 eV.", "Light of 589 nm lies above the direct gap, so the index there is the real part of a complex one, which we haven't tested and which can change fast with the wavelength. The mean index doesn't rise from 656 nm to 486, where it is 4.64 and 3.47, so it has no Abbe number.", "Sunlight (AM1.5G) offers 67.9 mA/cm² above the band gap of 0.34 eV, of which a film 500 nm thick on a mirror, with no reflection at its front, absorbs 64.0 by direct transitions. With only the radiative loss of a perfect absorber with that gap, a film's efficiency would be 6.6%.", "In a magnet one shift for all transitions is crude, and those within an ion's own shell, which colour many such crystals, are missing. Its magnetic order, with its orbitals, has less symmetry than the given structure, and so adds to any difference between polarisations. Domains, or warmth, would average that part out. With Bi, spin–orbit coupling could lower the edge by as much as 1.2 eV. r²SCAN+rVV10 misplaces the f levels of Gd, so the transitions from or to them are unreliable.", "The order of its spins splits polarisations that the given structure makes alike, so the spread of the onsets is unsure, and the birefringence may owe something to that order."]}, "run_times": {"this_property": ["HSE06 single point with band energies, 2 runs (6 atoms, 49 k-points, spin-polarised): 29 s (bands at 4 k-points) and 34 s (bands at 3 k-points) on 16 vCPUs (AMD EPYC).", "PBEsol+U single point, 2 runs (6 atoms, 25 k-points, spin-polarised): 5 to 7 s each on 4 vCPUs (AMD EPYC).", "PBEsol+U search for the lowest filling of the orbitals (6 atoms, 25 k-points, spin-polarised, light settings): 10 s on 4 vCPUs (AMD EPYC).", "HSE06 single point with band energies (6 atoms, 49 k-points, bands at 4 k-points, spin-polarised): 75 s on 16 vCPUs (AMD EPYC).", "r²SCAN+rVV10 single point with independent-particle optics, 2 runs (6 atoms, 1,372 k-points, spin-polarised): 62 s (1 k-point for the optics, 43 empty bands) and 9.1 min (62 empty bands) on 16 vCPUs (AMD EPYC).", "Together these used 3.3 vCPU-hours."]}}